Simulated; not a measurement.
{"conductor": "TiSi2 (C49)", "space_group": "Cmcm (63)", "shape": "a free-standing (110) film with both faces ending in Si that, as cut, lies 0.40 Å above the next layer, of Si", "atoms_in_the_bare_cut's_repeat": "Ti4Si10", "nominal_thickness_nm_at_r²SCAN's_lattice": 0.8, "series": ["The (110) films of TiSi2 (C49) with both faces ending in Si that, as cut, lies 0.40 Å above the next layer, of Si", "Conductors' bare films of about 0.7 nm in thickness"], "about": "The ballistic conductance counts the channels that are open along the current, with the atoms at rest. It's the most that this perfect periodic structure could pass, with ideal contacts, and isn't a resistivity: a real line conducts far less once it's longer than a mean free path, and roughness can scatter its surface's states most.", "method": "Plane-wave PAW DFT in VASP, in r²SCAN, PBEsol and RPBE, at 450 eV, with the datasets Si and Ti_pv, about 15 Å of vacuum and no dipole correction. The structure is r²SCAN's, and in PBEsol and RPBE it's scaled evenly to that method's own bulk volume, without being relaxed again. The self-consistent run, which gives the work function, has a Gaussian smearing of 0.06 eV, and k-points that span 60 Å or more. In its fixed potential we took the bands and their slopes at 803 k-points in r²SCAN, on a mesh that is 3 times as fine near the Fermi level. Our own script then continued each level linearly across its cell of that mesh, found the chemical potential at 300 K, and averaged the number of open channels over the electrons' energies. The bulk's values are calculated likewise, along the same direction. The nominal thickness is that of a layer that holds the conductor's atoms at the bulk's mean volume for an atom. The excess energy is at 0 K, over as much of the bulk crystal as its atoms make, with the rest as diamond Si. That is a lower bound, as the conductor may form a richer compound before it can stand beside that element. 1 fΩ m² is 10⁻¹⁵ Ω m², and one quantum is 77.5 µS.", "structure_found_by": "It's a flat cut through the crystal. It keeps r²SCAN's bulk lattice along its plane, in the shortest repeat. PBEsol relaxed all its atoms, both as cut and from a shaken start with no symmetry. The shaken one ended no lower, to within 6 meV, so r²SCAN then relaxed the other. Longer repeats and other packings weren't searched, so it needn't be the lowest form, and a real film might reconstruct or break up. r²SCAN's relaxation has 0.1 eV of smearing, and k-points that span 40 Å or more. With those it also tried a start with parallel moments and one with mixed signs. No moment of 0.1 μB stayed that lowers the cell by 3 meV, so the final runs start with no spin.", "tests": "Our sums gave free electrons' exact conductance within 1% in one, two and three dimensions, but they can miscount at a node or a small gap, usually upwards, unless the mesh there is very fine. Several metals' bulk conductances are within about 1% of those that a second code, our DFT code, gave by another method, and CoSi's and CuAl2's within 3%. A finer mesh moved most tested bulks' by at most about 1%. In seven films, of Cu, Ru, Mo, NiAl, MoP, CoSi and NbAs, a cutoff of 600 eV, 5 Å more vacuum, denser k-points or a finer mesh for the bands moved r²SCAN's conductance by at most 1.1%, its excess energy by 0.4% and its work function by 0.03 eV (0.7%). ", "lab_check": "The conductance hasn't been checked against measurements. The work functions missed our check, on 24 clean faces of ten elements, in films of 1.5 nm or more, against Derry, Kern and Worth's recommended values (as arXiv:1902.07811 quotes them). On average r²SCAN's were 0.28 eV (5.9%) off, PBEsol's 0.20 eV (4.2%) and RPBE's 0.41 eV (8.7%), mostly too low, where our mark was 5%. Their changes between faces were 38 to 43% off, against a mark of 35%, though about 89% had the right sign.", "results": {"r²SCAN": {"ballistic_conductance_along": {"[001]": {"in_quanta_of_2e2_over_h_per_nm_of_width": 4.75, "per_area_of_the_cross_section_per_fOhm_m2": 0.462, "the_bulk's_per_fOhm_m2": 0.375, "over_the_bulk's": 1.23, "quanta_with_the_chemical_potential_shifted_by_eV": {"-0.2": 5.67, "-0.1": 4.95, "+0.1": 4.1, "+0.2": 3.5}, "conductivity_over_the_bulk's_if_all_states_had_one_lifetime": 0.724}, "[1-10]": {"in_quanta_of_2e2_over_h_per_nm_of_width": 4.25, "per_area_of_the_cross_section_per_fOhm_m2": 0.413, "the_bulk's_per_fOhm_m2": 0.238, "over_the_bulk's": 1.74, "quanta_with_the_chemical_potential_shifted_by_eV": {"-0.2": 3.08, "-0.1": 3.5, "+0.1": 3.24, "+0.2": 2.45}, "conductivity_over_the_bulk's_if_all_states_had_one_lifetime": 1.3}}, "density_of_states_at_the_chemical_potential_per_eV_and_atom_of_the_conductor": 0.554, "the_bulk's_density_of_states": 0.249, "work_function_eV": 5.14, "excess_energy_eV_per_atom": 0.424, "excess_energy_per_nominal_surface_J_m2": 1.91}, "PBEsol": {"lengths_scaled_by": 0.994, "ballistic_conductance_along": {"[001]": {"in_quanta_of_2e2_over_h_per_nm_of_width": 4.74, "per_area_of_the_cross_section_per_fOhm_m2": 0.464, "the_bulk's_per_fOhm_m2": 0.383, "over_the_bulk's": 1.21, "quanta_with_the_chemical_potential_shifted_by_eV": {"-0.2": 5.19, "-0.1": 4.77, "+0.1": 3.98, "+0.2": 3.42}, "conductivity_over_the_bulk's_if_all_states_had_one_lifetime": 0.717}, "[1-10]": {"in_quanta_of_2e2_over_h_per_nm_of_width": 4.07, "per_area_of_the_cross_section_per_fOhm_m2": 0.398, "the_bulk's_per_fOhm_m2": 0.252, "over_the_bulk's": 1.58, "quanta_with_the_chemical_potential_shifted_by_eV": {"-0.2": 2.96, "-0.1": 3.28, "+0.1": 3.08, "+0.2": 2.37}, "conductivity_over_the_bulk's_if_all_states_had_one_lifetime": 1.12}}, "density_of_states_at_the_chemical_potential_per_eV_and_atom_of_the_conductor": 0.591, "the_bulk's_density_of_states": 0.263, "work_function_eV": 5.08, "excess_energy_eV_per_atom": 0.421, "excess_energy_per_nominal_surface_J_m2": 1.92}, "RPBE": {"lengths_scaled_by": 1.0098, "ballistic_conductance_along": {"[001]": {"in_quanta_of_2e2_over_h_per_nm_of_width": 4.9, "per_area_of_the_cross_section_per_fOhm_m2": 0.472, "the_bulk's_per_fOhm_m2": 0.366, "over_the_bulk's": 1.29, "quanta_with_the_chemical_potential_shifted_by_eV": {"-0.2": 5.7, "-0.1": 5.23, "+0.1": 4.13, "+0.2": 3.42}, "conductivity_over_the_bulk's_if_all_states_had_one_lifetime": 0.787}, "[1-10]": {"in_quanta_of_2e2_over_h_per_nm_of_width": 4.12, "per_area_of_the_cross_section_per_fOhm_m2": 0.397, "the_bulk's_per_fOhm_m2": 0.238, "over_the_bulk's": 1.67, "quanta_with_the_chemical_potential_shifted_by_eV": {"-0.2": 3.07, "-0.1": 3.4, "+0.1": 3.06, "+0.2": 2.33}, "conductivity_over_the_bulk's_if_all_states_had_one_lifetime": 1.22}}, "density_of_states_at_the_chemical_potential_per_eV_and_atom_of_the_conductor": 0.616, "the_bulk's_density_of_states": 0.27, "work_function_eV": 4.98, "excess_energy_eV_per_atom": 0.359, "excess_energy_per_nominal_surface_J_m2": 1.59}}, "agreement_on_the_conductance_per_area": {"[001]": {"range_across_methods_as_percent_of_their_mean": 2, "it_is": "above the bulk's in every method"}, "[1-10]": {"range_across_methods_as_percent_of_their_mean": 4, "it_is": "above the bulk's in every method"}}, "inside_the_film": {"about": "In r²SCAN. The shares of the conductance along [001] weigh each state by its projections on the atoms' spheres, which favour d orbitals.", "layers": 14, "spacings_of_the_top_layers_in_the_bulk_and_here_A": [[0.398, 0.335], [0.656, 0.779], [0.5, 0.475]], "percent_of_the_conductance_by_layer_from_the_top": [["Si", 5.3], ["Si", 3.7], ["Si", 4.7], ["Ti", 20.1], ["Ti", 13.8], ["Si", 1.5], ["Si", 1.0], ["Si", 1.0], ["Si", 1.5], ["Ti", 13.8], ["Ti", 20.1], ["Si", 4.7], ["Si", 3.7], ["Si", 5.3]]}, "structure_in_r²SCAN": {"repeat_A": [[3.5662, 0.0, 0.0], [0.0, 6.9892, 0.0]], "currents'_directions": {"[001]": [1.0, 0.0, 0.0], "[1-10]": [0.0, 1.0, 0.0]}, "atoms_A": [["Si", 2.675, 6.108, 7.428], ["Si", 0.892, 4.633, 7.763], ["Si", 2.675, 2.448, 8.542], ["Ti", 0.892, 0.417, 9.017], ["Ti", 2.675, 4.785, 9.797], ["Si", 0.892, 2.838, 10.192], ["Si", 2.675, 0.322, 10.859], ["Si", 0.892, 5.777, 11.341], ["Si", 2.675, 3.26, 12.008], ["Ti", 0.892, 1.314, 12.403], ["Ti", 2.675, 5.682, 13.183], ["Si", 0.892, 3.651, 13.658], ["Si", 2.675, 1.466, 14.437], ["Si", 0.892, -0.009, 14.772]]}, "run_times": ["r²SCAN relaxation of a bulk crystal, in VASP, 4 runs (2 to 6 atoms): 14 to 441 s each on 16 vCPUs (AMD EPYC, Intel Xeon).", "r²SCAN bands of a bulk crystal, in VASP (6 atoms): 3,177 s on 32 vCPUs (Intel Xeon).", "PBEsol relaxation of a bulk crystal, in VASP, 4 runs (2 to 6 atoms): 5 to 194 s each on 16 vCPUs (AMD EPYC, Intel Xeon).", "PBEsol bands of a bulk crystal, in VASP (6 atoms): 1,319 s on 32 vCPUs (Intel Xeon).", "RPBE relaxation of a bulk crystal, in VASP, 4 runs (2 to 6 atoms): 10 to 260 s each on 16 vCPUs (AMD EPYC, Intel Xeon).", "RPBE bands of a bulk crystal, in VASP (6 atoms): 2,417 s on 32 vCPUs (AMD EPYC).", "PBEsol relaxation of a film, in VASP, 2 runs (14 atoms): 498 to 1,271 s each on 16 vCPUs (AMD EPYC, Intel Xeon).", "r²SCAN relaxation of a film, in VASP (14 atoms): 793 s on 16 vCPUs (Intel Xeon).", "r²SCAN single point of a film, in VASP, 2 runs (14 atoms): 452 to 792 s each on 16 vCPUs (AMD EPYC, Intel Xeon).", "r²SCAN bands of a film, in VASP (14 atoms): 8,175 s on 16 vCPUs (AMD EPYC).", "r²SCAN single point of a bulk crystal, in VASP, 2 runs (2 to 6 atoms): 27 to 553 s each on 16 vCPUs (AMD EPYC).", "PBEsol bands of a film, in VASP (14 atoms): 4,434 s on 16 vCPUs (AMD EPYC).", "PBEsol single point of a bulk crystal, in VASP, 2 runs (2 to 6 atoms): 9 to 189 s each on 16 vCPUs (AMD EPYC, Intel Xeon).", "RPBE bands of a film, in VASP (14 atoms): 2,323 s on 16 vCPUs (AMD EPYC).", "RPBE single point of a bulk crystal, in VASP, 2 runs (2 to 6 atoms): 9 to 245 s each on 16 vCPUs (AMD EPYC, Intel Xeon)."]}